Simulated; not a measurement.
{"formula": "Li2CuI4", "space_group": "P-42m", "property": "band gap", "method": {"name": "HSE06, without phonons or spin–orbit coupling", "program": "dft", "known_error": "In our tests on 44 magnetic insulators of 3d metals, HSE06 missed the measured gap, mostly an edge of absorption, by 0.7 eV on average, and was usually too wide."}, "notes": ["Whether the gap is direct is judged in the zone of the magnetic cell, which is twice as large as the crystal's primitive cell and folds its bands.", "Spin–orbit coupling, which is left out, may narrow this gap.", "In our tests on 207 iodides, it took 0.2 eV off the gap in the median, and up to 0.5.", "HSE06 with spin–orbit coupling isn't set up here for magnets.", "The remaining notes are on the crystal's structure and ground state.", "r²SCAN binds monovalent Cu in halides too weakly against divalent Cu and the metal, by 0.3 to 0.5 eV for each Cu atom in our tests against measurement. So it makes the real CuCl, CuBr and CuI unstable, and halides with less Cu too stable.", "The ground state's two gaps alone don't show whether spin–orbit coupling has inverted the bands.", "r²SCAN+rVV10 can choose the wrong magnetic order, or give one to a crystal that really has none."], "caution": "The crystal's structure or ground state is in some doubt; see the notes after the results.", "values": {"band_gap_eV": 1.27, "gap_type": "indirect", "least_direct_gap_eV": 1.41, "band_gap_with_spin_orbit_eV": null, "sizes_of_the_largest_moments_within_atomic_spheres_μB": {"Cu": 0.46}}, "structure": {"cell": {"a": 7.163, "c": 4.535}, "sites": [["Li", "2e", 0.5, 0, 0], ["Cu", "1a", 0, 0, 0], ["I", "4n", 0.2348, 0.2348, 0.2337]], "relaxed_in": "r²SCAN+rVV10", "starting_structure": "a calculated one from the Alexandria database"}, "ground_state": {"method": "r²SCAN+rVV10", "program": "dft", "energy_above_hull_meV_per_atom": 85, "band_gap_eV": 0.43, "band_gap_with_spin_orbit_eV": 0.26, "magnetic_order": "antiferromagnetic"}, "notes_on_the_results": {"notes": ["The remaining notes are on the crystal's structure and ground state.", "The crystal's relaxation moved far from the starting structure."]}, "run_times": {"this_property": ["HSE06 single point with band energies (14 atoms, 3×3×3 k-mesh, bands at 7 k-points, spin-polarised): 42 s on 16 vCPUs (AMD EPYC)."]}}